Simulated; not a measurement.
{"film": "amorphous In–Ga–Zn oxide (In:Ga:Zn = 1:3:6)", "defect": "one H in an oxygen vacancy", "method": "Plane-wave PAW DFT in VASP 6.6.1, with the potentials In_d, Ga_d_GW, Zn, O and H, at 450 eV, in a periodic amorphous cell of about 72 metal atoms, made self-consistent at the one k-point (¼, ¼, ¼). Each run begins with a rough one in PBEsol, which in a charged cell gives a BRMIX warning, as it starts from neutral atoms. Every run is a single point at a structure that r²SCAN relaxed in our DFT code, in a cell that a learned potential had quenched. A defect's structure is a minimum from a search about one site. It needn't be the lowest there, nor its charge the stable one. The cell has one defect for about 100 O, and a uniform background cancels any charge. Its O are matched to the perfect film's by the least movement, which also names any vacant site, and a distance from the defect is from the nearest of that site and its H. r²SCAN and LAK are meta-GGAs, and HSE06 is a screened hybrid. A shift is a core electron's binding energy, as XPS sees it, less its element's mean in the perfect cell. An initial-state shift has no hole, and is that of the depth of r²SCAN's 1s level, for the metals too. A shift with the hole comes from the cost in total energy of taking an electron from one atom's O 1s, In 3d, Ga 2p or Zn 2p shell and out of the cell, while the valence electrons relax, without spin, and the atoms and the other core electrons are held. That cost less the 1s level's depth is set against its mean over eight O, or two atoms of that metal, drawn at random from the perfect cell, and the difference is added to the initial-state shift. A defect's cell is aligned with the perfect one on the levels of the half of the atoms that lie furthest from the defect. The atoms described are any hydroxyl's O, the nearest metal to any H on metal and, where electrons are trapped, the nearby metal or pair of metals whose spheres gain most s electrons in r²SCAN. Beside an H, those must also match the metals that hold the electrons in our DFT code. If that leaves no O or no metal, the most changed one is added, which is that within 4 Å whose 1s level the defect moves most, up or down. In, Ga and Zn count as bonded to O within 2.65, 2.35 and 2.5 Å, and to H within 2.45, 2.2 and 2.25, and H to O within 1.3.", "film's_making": "The film is modelled by 8 cubic, periodic and stoichiometric cells of 154 atoms, with no surface and no hydrogen of their own. A learned potential cooled each from a melt, at 10 K/ps from 1,900 to 700 K, at no pressure. r²SCAN relaxed the cells to zero pressure, though a cube keeps a shear stress of about 1 GPa, and aged them: it put a vacancy (neutral, and +2) or a proton at each O, or a hydride beside each metal atom, relaxed, undid that and relaxed again, and kept any form that was over 0.04 eV lower with no O–O or metal–metal bond. A wider search can still find lower ones. A sputtered or ALD film isn't made so, and its structure may differ.", "known_errors": "An initial-state shift can have the wrong sign beside a defect: in our first 450 or so defects, r²SCAN's hole added 0.4 to 1.0 eV at a hydroxyl, and took 0.3 to 1.0 eV from a metal with trapped electrons, 0.2 ± 0.1 from a hydride's metal and 0.1 ± 0.2 from an O beside a vacancy. Beside a charged defect that was alone, with no free carriers, the shifts would be roughly 0.2 eV higher for each positive charge and lower for each negative one, which can be 100% of them, and that isn't added. The few drawn atoms leave the zero of the shifts with a hole unsure by about 0.04 eV, or 8% of a shift of 0.5 eV. In five defects' cells, a cutoff of 600 eV or four k-points moved r²SCAN's shifts by at most 0.01 eV, or 2% of their mean size. Between gases, such shifts were within about 5% of those of PySCF with all electrons, though each metal had only two or three gases. No larger cell was tried, and no second code has repeated a film.", "lab_check": "Against hydroxyls' measured O 1s shifts in eight crystalline hydroxides and oxyhydroxides, r²SCAN's were 14% (0.16 eV) off on average, mostly too small, which passes our bar of 25%. LAK's and HSE06's were 12% off. In amorphous InGaZnO₄, ZnGa₂O₄ and ZnAl₂O₄, seven separations of O 1s from a metal's line, less the same in that metal's own oxide, were 92% (0.23 eV) off in r²SCAN, which misses that bar, though the sources themselves scatter by 0.1 to 0.3 eV. The shifts of metal–metal bonds in GaSe and InSe had the right sign and were 33% too small, but are too few for a test. No shift at a vacancy or a hydride was checked.", "series": "XPS shifts: single H atoms in oxygen vacancies in amorphous In–Ga–Zn oxide (In:Ga:Zn = 1:3:6)", "cell": {"name": "cell 2, site 127", "atoms_with_no_defect": "In7 Ga21 Zn42 O84", "side_Å": 12.38, "film's_density_g/cm³": 5.44}, "charge": "+1", "hydrogen_is": "H on metal", "metals_about_the_vacant_site_in_the_perfect_film": "GaZn3", "atoms_within_4_Å_of_the_defect_or_described_below,_by_their_numbers_in_this_cell,_xyz_in_Å": "the vacant site: -0.10 -0.23 0.18; H 153: 0.00 0.00 0.00; Zn 38: -1.27 0.89 -0.62; Zn 43: 1.47 0.90 0.23; Zn 32: -1.34 -1.84 -0.96; O 119: -2.12 -0.99 1.59; Ga 27: -0.91 -0.65 2.86; O 78: -0.79 1.06 -2.56; O 109: -0.10 0.93 2.86; O 75: -2.66 -0.42 -1.32; O 133: 2.79 -0.35 0.98; O 85: 2.01 1.74 -1.43; O 152: 0.00 -2.08 -2.28; O 84: 1.00 2.83 0.79; O 130: 0.25 -2.12 2.67; O 105: -2.09 2.34 0.36; Zn 66: 0.56 -3.31 1.08; Zn 40: -0.70 2.58 1.93; O 89: -1.23 -3.39 0.15; Zn 50: 1.92 -2.09 -1.93; Zn 58: 0.06 -0.48 -3.44; O 137: 1.98 -3.22 -0.23; O 74: 1.99 -0.49 -3.37", "atoms": [{"line": "O 1s of atom 119", "is": "the most changed O within 4 Å", "neighbours_(and_how_many_O_each_metal_has)": "Ga at 1.79 Å (4 O), Ga at 1.79 Å (4 O), Zn at 2.39 Å (5 O)", "from_the_defect_Å": 2.58, "in_the_perfect_film": "Ga at 1.78 Å (4 O), Ga at 1.80 Å (4 O), Zn at 2.16 Å (5 O)", "moved_from_there_Å": 0.36, "initial-state_shift_in_r²SCAN_eV": 0.2, "of_which_the_change_from_the_perfect_film_eV": 0.38, "shift_with_the_hole_eV": {"r²SCAN": 0.31, "LAK": 0.34, "HSE06": 0.34}}, {"line": "Zn 2p of atom 38", "is": "the nearest metal to an H on metal", "neighbours": "O at 1.94, 2.00 and 2.03 Å; H at 1.67 Å; nearest metal Zn at 2.75 Å", "from_the_defect_Å": 1.67, "in_the_perfect_film": "O at 1.92, 1.96, 1.98 and 2.02 Å; nearest metal Zn at 2.74 Å", "moved_from_there_Å": 0.17, "initial-state_shift_in_r²SCAN_eV": 0.81, "of_which_the_change_from_the_perfect_film_eV": 0.56, "shift_with_the_hole_eV": {"r²SCAN": 0.48, "LAK": 0.44, "HSE06": 0.5}}], "other_atoms_within_4_Å": {"columns": "the atom (and its neighbours), its distance from the defect in Å, its initial-state shift in r²SCAN, and the change in that from the perfect film, in eV", "rows": ["Zn 43 (3 O and 1 H, was 4 O) 1.74 0.34 0.45", "Zn 32 (3 O, was 4 O) 2.33 0.72 0.68", "Ga 27 (4 O) 2.83 0.45 0.56", "O 78 (GaZn3) 2.88 0.03 0.04", "O 109 (GaZn2) 2.92 0.07 0.26", "O 75 (GaZn3) 2.97 0.41 0.22", "O 133 (GaZn2) 2.98 -0.32 -0.01", "O 85 (InGaZn) 3.02 -0.50 -0.05", "O 152 (Zn4) 3.08 -0.14 0.18", "O 84 (InZn3) 3.11 -0.28 0.03", "O 130 (Ga3Zn) 3.14 0.85 0.07", "O 105 (GaZn3) 3.16 0.47 -0.08", "Zn 66 (4 O) 3.28 -0.01 0.08", "Zn 40 (5 O) 3.29 -0.01 0.07", "O 89 (Zn4) 3.35 0.35 0.18", "Zn 50 (4 O) 3.43 0.00 0.08", "Zn 58 (4 O) 3.47 -0.15 0.10", "O 137 (Zn4) 3.67 -0.15 0.06", "O 74 (GaZn4) 3.95 -0.30 0.08"]}, "initial-state_shifts_in_r²SCAN_of_the_cell's_83_O": {"mean_change_from_the_perfect_film_of_the_13_within_4_Å_eV": 0.1, "greatest_eV": {"here": 1.11, "at_the_same_sites_in_the_perfect_film": 0.78}, "number_over_+0.8_eV": {"here": 2, "at_the_same_sites_in_the_perfect_film": 0}}, "rough_addition_to_the_shifts_beside_the_defect_if_it_were_alone,_with_no_background_or_free_carriers,_as_a_point_charge_in_the_film's_calculated_static_permittivity_eV": 0.23, "mean_seconds_for_one_hole_on_16_vCPUs,_with_the_last_two_starting_from_r²SCAN's_orbitals": {"the start in PBEsol": 197, "r²SCAN": 262, "LAK": 380, "HSE06": 2647}, "run_times": ["r²SCAN ground state, with core levels and field gradients, in VASP, 2 runs (154 atoms): 357 to 419 s each on 16 vCPUs (AMD EPYC, Intel Xeon).", "single points with a core hole in r²SCAN, then LAK, then HSE06, in VASP, 2 runs (154 atoms): 3,264 to 3,710 s each on 16 vCPUs (AMD EPYC, Intel Xeon).", "LAK ground state, with core levels and field gradients, in VASP (154 atoms): 487 s on 16 vCPUs (Intel Xeon).", "HSE06 ground state, with core levels and field gradients, in VASP (154 atoms): 2,700 s on 16 vCPUs (Intel Xeon)."]}